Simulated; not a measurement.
{"material": "amorphous SiO₂/largely crystalline HfO₂ with an oxide layer of 50% Rb and 50% Tb", "family": "dipole layers between amorphous silica and largely crystalline hafnia", "design": {"dopant": "Rb", "codopant": "Tb", "share": 50}, "added_cations_1e14_per_cm2": {"Rb": 3.63, "Tb": 3.63}, "method": "Learned potentials made this structure. NEP89 quenched the two films, and PET-MAD relaxed them, and then, with every mass set to 25 u, melted the middle of the stack at 5000 K, held it at 3200 K for 4.5 ps, cooled it to 1400 K in 9 ps and then to 100 K, and relaxed it. r²SCAN in our DFT code at 500 eV (PAW, Γ point, dipole correction) then relaxed it for up to 12 steps, towards 0.12 eV/Å. Atoms tagged 0 stayed where the potentials put them, and those tagged 2 moved as one body. The undoped stacks' and crystalline oxides' values were calculated beforehand in our DFT code, with the same PAW files. A threshold shift is the vacuum step of a blank, which is the same stack with a layer of HfO₂, less this stack's. The learned potential is poor for open 4f shells, so it melted Y in place of Tb, and only the DFT relaxation tells the two apart. There Tb is trivalent, with its 4f electrons held in the core, so their levels are left out of the gap.", "check_against_measurements": "This method missed its check: for six elements, differences between mean shifts were 0.32 V off, where 0.25 was allowed and predicting no change gives 0.44. That supports a large change's direction, and not its size. The other quantities are unchecked. No measured shift was compared for Rb. No measured shift was compared for Tb.", "limits": "There is no silicon channel, gate metal or fixed charge, and the layer was put at the interface by hand. The potentials have no explicit long-range electrostatics. PET-MAD's energies favour large dipoles more than r²SCAN's do, so it probably exaggerates differences between layers. The slab's free faces can set its gap. The melt's height is fixed by an assumed volume for each oxide, which the added thickness mostly repeats.", "note": "This is one small glass. Its step scatters from glass to glass by 0.6 to 1.2 V, depending on the layer, so only the mean of many is a prediction. A state's shares are as our DFT code divides it among the atoms, and another division would give other shares.", "caution": "Some of these results are doubtful; see the notes after them.", "zero_of_the_shifts": "The blank only adds HfO₂ to HfO₂, which should shift nothing, yet its vacuum step lies 0.26 ± 0.05 V from that of the stack with no layer, for an unknown cause. So the zero of these shifts is unsure by about that much, and those from the blank were mostly more negative than the measured ones.", "threshold_shift_of_all_cells_V": {"mean": -1.155, "standard_error": 0.095, "cells": 125, "mean_from_the_stack_with_no_layer": -0.887}, "r2SCAN": {"vacuum_step_hafnia_less_silica_eV": 1.453, "slab_gap_eV": 2.809, "highest_filled_state_shares": {"Si": 0.0, "O": 0.92, "Hf": 0.04, "Tb": 0.03, "Rb": 0.01}, "lowest_empty_state_shares": {"Si": 0.27, "O": 0.7, "Hf": 0.0, "Tb": 0.0, "Rb": 0.03}, "threshold_shift_V": -3.366, "largest_force_left_eV_per_angstrom": 0.092, "dopants": {"Rb": {"effective_coordination_number": 6.51, "oxygen_bond_angstrom": 2.988, "share_of_its_oxygens_on_Si": 0.69, "share_of_its_oxygens_on_Hf": 0.35}, "Tb": {"effective_coordination_number": 6.15, "oxygen_bond_angstrom": 2.304, "share_of_its_oxygens_on_Si": 0.22, "share_of_its_oxygens_on_Hf": 0.87}}, "Si_O_Si_bridges": 45, "oxygens_on_one_Si": 6, "O_O_bonds": 0}, "structure_from_the_learned_potentials": {"cell_angstrom": [10.5, 10.5, 29.0], "elements": "Si Si O O O O Si Si O Si Si Si O O Si O O O O O Si Si Si O Si Si O O Si Si O Si O O O O O Si Si O O O O O O O O O O O Si O Si O O O Si O O O Si O O O O O O O O Si Si O O O O O O O O Hf Hf O Hf Hf O O Hf O O Hf Hf O O O Hf O O O O O O O Hf O O Hf Hf Hf Hf O O Hf Hf O O O Hf Hf O O O O O O Hf O O Hf Hf O O O O Hf O O Hf O O O Hf O Hf O O O Tb Tb O O Tb O O Rb Tb O Rb Rb O Rb", "tags": "0101000101110111110101010110000011101111000110111011010110100001100110101222221122222221122112121212111111122221122122211121221212122111112211111111111111111111", "positions_angstrom": [[0.085, 1.847, 6.111], [1.109, 8.271, 9.183], [5.733, 1.923, 8.773], [3.242, 1.412, 11.794], [9.48, 2.924, 5.48], [9.494, 8.159, 6.051], [8.336, 3.964, 6.106], [0.832, 9.112, 12.082], [6.788, 7.422, 5.821], [4.32, 2.562, 11.377], [6.754, 2.347, 10.036], [3.496, 10.479, 12.544], [6.843, 3.628, 5.532], [3.141, 6.969, 11.373], [4.388, 7.943, 11.103], [4.44, 3.738, 12.407], [5.674, 7.484, 11.94], [9.925, 9.811, 12.486], [8.656, 5.58, 6.002], [7.782, 8.526, 13.195], [0.212, 9.227, 6.402], [10.156, 4.656, 10.674], [4.4, 2.756, 8.378], [9.454, 4.173, 12.058], [8.275, 7.118, 6.483], [8.807, 7.001, 9.547], [1.303, 9.19, 10.497], [4.267, 8.167, 5.04], [3.259, 9.254, 5.79], [3.869, 7.798, 8.158], [1.657, 8.867, 5.678], [5.261, 3.991, 5.793], [7.454, 3.162, 13.201], [8.937, 5.468, 9.94], [0.813, 7.53, 12.475], [4.216, 2.88, 5.168], [4.084, 9.487, 11.376], [7.57, 2.14, 14.483], [7.27, 7.418, 12.147], [3.842, 3.13, 9.851], [1.594, 2.156, 5.562], [10.28, 0.24, 5.915], [2.362, 7.375, 8.586], [4.772, 7.904, 9.491], [1.977, 9.912, 12.897], [8.092, 7.309, 8.103], [8.213, 1.794, 9.436], [8.219, 0.703, 13.995], [7.117, 3.817, 10.67], [3.715, 9.208, 7.36], [7.797, 4.269, 12.11], [7.949, 7.782, 10.67], [5.203, 6.975, 5.719], [7.544, 5.839, 12.509], [8.313, 3.641, 7.687], [8.249, 3.059, 15.663], [8.877, 9.651, 13.821], [0.012, 2.103, 7.712], [10.359, 7.345, 9.506], [4.516, 6.73, 7.158], [3.172, 1.799, 5.839], [5.078, 5.465, 5.093], [3.427, 1.845, 7.45], [1.051, 5.37, 10.98], [10.292, 3.406, 9.687], [3.462, 0.288, 5.282], [4.916, 3.97, 7.405], [4.355, 0.005, 13.842], [5.791, 1.723, 11.191], [9.313, 2.744, 8.581], [1.847, 6.284, 12.102], [0.502, 9.185, 8.02], [4.491, 2.918, 16.877], [4.33, 4.216, 22.148], [1.853, 2.461, 23.905], [4.662, 5.966, 23.959], [9.912, 2.458, 23.96], [1.853, 5.963, 23.906], [8.111, 7.675, 18.258], [9.424, 6.017, 18.688], [3.219, 9.462, 22.432], [7.102, 9.464, 23.904], [5.807, 7.712, 23.534], [0.556, 4.208, 23.535], [4.33, 0.714, 22.148], [1.802, 7.713, 21.947], [0.555, 7.709, 23.534], [8.023, 4.638, 17.952], [2.838, 2.415, 15.0], [0.558, 0.709, 23.535], [8.47, 9.462, 22.432], [2.794, 5.986, 20.27], [0.172, 4.531, 18.141], [9.582, 0.71, 22.147], [4.349, 2.564, 18.885], [7.052, 7.709, 21.947], [2.96, 2.418, 20.404], [1.853, 9.461, 23.905], [2.594, 1.351, 18.009], [7.104, 5.964, 23.907], [0.236, 6.027, 20.227], [2.977, 9.476, 20.204], [7.01, 3.976, 19.818], [7.975, 5.904, 20.269], [5.707, 2.441, 20.403], [1.604, 7.676, 19.755], [1.392, 4.297, 19.88], [3.218, 5.965, 22.433], [5.805, 0.712, 23.535], [4.661, 9.462, 23.959], [7.1, 2.461, 23.904], [4.323, 9.174, 18.592], [9.358, 9.273, 18.52], [9.913, 5.96, 23.957], [1.802, 4.212, 21.949], [6.096, 2.094, 15.138], [8.469, 2.459, 22.433], [8.469, 5.96, 22.432], [4.659, 2.465, 23.96], [8.385, 9.336, 20.271], [0.451, 2.399, 19.609], [8.482, 0.48, 18.155], [9.58, 4.208, 22.148], [8.318, 2.471, 20.292], [3.219, 2.464, 22.432], [7.052, 0.711, 21.948], [5.313, 7.359, 18.737], [5.804, 4.213, 23.536], [2.05, 3.089, 16.726], [7.05, 4.213, 21.949], [6.913, 2.452, 18.208], [1.802, 0.714, 21.947], [9.58, 7.711, 22.145], [6.878, 7.775, 19.852], [0.132, 7.58, 18.155], [4.18, 9.441, 16.681], [6.882, 0.852, 19.668], [0.297, 2.401, 16.337], [4.331, 7.714, 22.146], [9.912, 9.459, 23.959], [1.684, 0.87, 19.775], [0.532, 9.705, 19.508], [6.401, 3.71, 16.67], [5.916, 9.513, 19.973], [9.599, 9.135, 15.11], [2.786, 4.03, 18.492], [3.93, 5.823, 17.697], [9.312, 2.607, 17.837], [5.376, 5.224, 15.867], [2.177, 5.486, 13.407], [4.362, 0.881, 15.832], [2.467, 4.982, 16.095], [5.102, 0.698, 18.486], [10.176, 5.559, 15.004], [3.822, 4.356, 14.425], [5.397, 4.486, 18.716], [0.564, 1.972, 13.508], [6.733, 9.803, 8.848], [2.796, 7.72, 18.196], [1.791, 8.421, 15.665]]}, "structure_after_r2SCAN": {"cell_angstrom": [10.5, 10.5, 29.0], "elements": "Si Si O O O O Si Si O Si Si Si O O Si O O O O O Si Si Si O Si Si O O Si Si O Si O O O O O Si Si O O O O O O O O O O O Si O Si O O O Si O O O Si O O O O O O O O Si Si O O O O O O O O Hf Hf O Hf Hf O O Hf O O Hf Hf O O O Hf O O O O O O O Hf O O Hf Hf Hf Hf O O Hf Hf O O O Hf Hf O O O O O O Hf O O Hf Hf O O O O Hf O O Hf O O O Hf O Hf O O O Tb Tb O O Tb O O Rb Tb O Rb Rb O Rb", "tags": "0101000101110111110101010110000011101111000110111011010110100001100110101222221122222221122112121212111111122221122122211121221212122111112211111111111111111111", "positions_angstrom": [[0.085, 1.847, 6.111], [1.077, 8.221, 9.169], [5.733, 1.923, 8.773], [3.263, 1.264, 11.745], [9.48, 2.924, 5.48], [9.494, 8.159, 6.051], [8.336, 3.964, 6.106], [0.81, 8.959, 12.126], [6.788, 7.422, 5.821], [4.329, 2.429, 11.361], [6.751, 2.322, 10.018], [3.475, 10.327, 12.508], [6.843, 3.628, 5.532], [3.145, 6.78, 11.365], [4.349, 7.79, 11.086], [4.48, 3.58, 12.4], [5.669, 7.396, 11.891], [9.878, 9.595, 12.521], [8.656, 5.58, 6.002], [7.727, 8.353, 13.23], [0.212, 9.227, 6.402], [10.125, 4.584, 10.686], [4.4, 2.756, 8.378], [9.399, 4.096, 12.049], [8.275, 7.118, 6.483], [8.806, 6.907, 9.527], [1.2, 9.073, 10.526], [4.267, 8.167, 5.04], [3.259, 9.254, 5.79], [3.869, 7.798, 8.158], [1.657, 8.867, 5.678], [5.261, 3.991, 5.793], [7.438, 2.945, 13.12], [8.923, 5.365, 9.888], [0.877, 7.388, 12.539], [4.216, 2.88, 5.168], [3.982, 9.332, 11.292], [7.467, 1.915, 14.409], [7.242, 7.26, 12.175], [3.836, 3.061, 9.858], [1.594, 2.156, 5.562], [10.28, 0.24, 5.915], [2.362, 7.375, 8.586], [4.774, 7.79, 9.484], [1.946, 9.817, 12.889], [8.092, 7.309, 8.103], [8.214, 1.786, 9.422], [8.137, 0.491, 13.929], [7.06, 3.782, 10.661], [3.715, 9.208, 7.36], [7.743, 4.139, 12.126], [7.994, 7.623, 10.724], [5.203, 6.975, 5.719], [7.468, 5.688, 12.554], [8.313, 3.641, 7.687], [8.145, 2.79, 15.601], [8.822, 9.457, 13.857], [0.012, 2.103, 7.712], [10.359, 7.225, 9.394], [4.516, 6.73, 7.158], [3.172, 1.799, 5.839], [5.078, 5.465, 5.093], [3.427, 1.845, 7.45], [1.016, 5.291, 10.989], [10.308, 3.338, 9.704], [3.462, 0.288, 5.282], [4.916, 3.97, 7.405], [4.43, -0.256, 13.73], [5.815, 1.602, 11.142], [9.313, 2.744, 8.581], [1.866, 6.114, 12.142], [0.502, 9.185, 8.02], [4.355, 2.532, 16.781], [4.194, 3.737, 22.039], [1.718, 1.982, 23.796], [4.527, 5.486, 23.85], [9.777, 1.979, 23.851], [1.718, 5.484, 23.797], [7.963, 7.217, 18.151], [9.285, 5.574, 18.623], [3.084, 8.983, 22.323], [6.967, 8.985, 23.795], [5.672, 7.232, 23.425], [0.42, 3.729, 23.426], [4.194, 0.234, 22.039], [1.666, 7.234, 21.838], [0.419, 7.23, 23.425], [7.883, 4.204, 17.89], [2.729, 1.933, 14.923], [0.423, 0.23, 23.426], [8.335, 8.982, 22.323], [2.662, 5.519, 20.09], [0.021, 4.078, 18.06], [9.447, 0.231, 22.038], [4.232, 2.093, 18.795], [6.917, 7.23, 21.838], [2.847, 1.905, 20.296], [1.718, 8.982, 23.796], [2.486, 0.833, 17.89], [6.968, 5.485, 23.798], [0.102, 5.577, 20.143], [2.84, 9.017, 20.093], [6.879, 3.514, 19.75], [7.831, 5.447, 20.177], [5.588, 1.953, 20.296], [1.455, 7.239, 19.653], [1.234, 3.828, 19.788], [3.083, 5.486, 22.324], [5.669, 0.233, 23.426], [4.526, 8.983, 23.85], [6.964, 1.982, 23.795], [4.197, 8.719, 18.465], [9.212, 8.817, 18.385], [9.777, 5.48, 23.848], [1.667, 3.733, 21.84], [5.97, 1.858, 14.995], [8.334, 1.98, 22.324], [8.334, 5.481, 22.323], [4.524, 1.986, 23.851], [8.252, 8.864, 20.146], [0.336, 1.914, 19.475], [8.31, 0.017, 18.05], [9.444, 3.729, 22.039], [8.193, 2.007, 20.166], [3.084, 1.985, 22.323], [6.916, 0.232, 21.839], [5.173, 6.908, 18.639], [5.669, 3.734, 23.427], [1.914, 2.563, 16.661], [6.914, 3.734, 21.84], [6.764, 2.01, 18.086], [1.667, 0.235, 21.838], [9.445, 7.232, 22.036], [6.739, 7.322, 19.752], [-0.011, 7.109, 18.035], [4.12, 8.952, 16.537], [6.761, 0.381, 19.556], [0.157, 1.935, 16.213], [4.195, 7.235, 22.037], [9.777, 8.98, 23.85], [1.562, 0.379, 19.682], [0.387, 9.237, 19.385], [6.285, 3.372, 16.644], [5.772, 9.06, 19.85], [9.526, 8.962, 15.158], [2.632, 3.514, 18.419], [3.735, 5.37, 17.716], [9.171, 2.147, 17.778], [5.232, 4.871, 15.868], [2.195, 5.244, 13.396], [4.336, 0.46, 15.808], [2.284, 4.484, 16.046], [4.997, 0.242, 18.323], [10.175, 5.089, 15.144], [3.742, 3.924, 14.481], [5.262, 4.025, 18.664], [0.428, 1.754, 13.45], [6.663, 9.775, 9.537], [2.639, 7.314, 18.086], [1.686, 8.057, 15.6]]}, "notes_on_the_results": {"known_limit": "Where our DFT code holds a lanthanide's 4f shell in the core, it uses pslibrary's PAW files with an added f projector. That projector was set by agreement with VASP, so a repeat in VASP isn't wholly independent. "}, "run_times": ["melt and quench of 2 cells with the learned potential PET-MAD, 64 runs (160 atoms): 2,003 to 4,885 s each on 4 vCPUs (AMD EPYC, Intel Xeon).", "r²SCAN relaxation in our DFT code, 125 runs (160 atoms): 117 to 984 s each on 16 vCPUs (AMD EPYC, Intel Xeon).", "HSE06 single point in our DFT code, 4 runs (160 atoms): 508 to 634 s each on 16 vCPUs (AMD EPYC)."]}